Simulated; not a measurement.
{"formula": "Ba2YCu2InO7", "space_group": "P4/mmm", "property": "orbital make-up of the electronic states", "method": {"name": "r²SCAN+U (U = 3 eV on Cu), with Löwdin's projections of the states", "program": "our DFT code", "known_error": "In our tests on eleven compounds of Cr to Ni, VASP's U, which acts on other orbitals than our DFT code's, gave the d states 1 to 9 points more of the valence edge, in one made the lowest empty state another band's, and moved the d states' centre up by up to 0.4 eV and the anion's p down by up to 0.6 in the five where those were compared, while another choice of orbitals often changes a share by 10 to 60% of itself."}, "notes": ["Our DFT code projects the states on free atoms' orbitals, made orthogonal by Löwdin's method, and our own script averages over energy, so counts and shares are approximate.", "A shell's centre is the mean energy of the middle 80% of its filled states, over all its element's atoms, and its marks are the means around their 10% and 90% points. Its count includes its share of the bonds, so a formally empty shell has one too.", "What a shell has below the lowest energy that is counted, as in the 2s bands of N, O and F, is left out, so its count can be short.", "Energies are from the valence-band top, and states are counted down to −12 eV, or −17 for Ba 5p and In 5s. A shell may have gaps between its marks, so its centre is a mean and needn't be a level. Weight in a distant band can pull a mark far out, and the centre too.", "The U lowers the filled states of the shell that it acts on and raises the empty ones, so these figures depend on its size.", "The shares of the highest filled and the lowest empty state are means over any states that are degenerate with them. Those within 0.3 eV can differ, since a flatter band nearby can outweigh that state.", "The rest of the states lies in shells that aren't named, such as most elements' outer s, or in no orbital, as between the atoms. Most metals' empty p shells aren't projected on, so their neighbours' counts and shares take in part of that weight.", "The empty d shell of Ba is projected on for the shares, and not for the counts.", "The d shells of Ba and Y are wide enough to take in part of the neighbours' states, so their weight in the filled states can be too high.", "These states are calculated without spin–orbit coupling, which would split Ba 5p and In 5p.", "The remaining notes are on the crystal's structure and ground state.", "In our tests on ten oxides and oxychlorides of divalent Cu, the gap in r²SCAN with a U missed measured ones by 0.4 eV on average, and was from 1.0 too narrow to 0.4 too wide.", "r²SCAN+U can choose the wrong magnetic order, or give one to a crystal that really has none."], "caution": "The crystal's structure or ground state is in some doubt; see the notes after the results.", "structure": {"cell": {"a": 3.823, "c": 12.619}, "sites": [["Ba", "2g", 0, 0, 0.2927], ["Y", "1a", 0, 0, 0], ["Cu", "2h", 0.5, 0.5, 0.1279], ["In", "1d", 0.5, 0.5, 0.5], ["O", "1b", 0, 0, 0.5], ["O", "2h", 0.5, 0.5, 0.3409], ["O", "4i", 0, 0.5, 0.1133]], "relaxed_in": "r²SCAN+U (U = 3 eV on Cu)", "starting_structure": "a calculated one from the Open Quantum Materials Database"}, "values": {"filled_shells": {"Ba 5p": {"electrons_per_atom": 5.9, "centre_eV": -10.75, "lower_mark_eV": -11.2, "upper_mark_eV": -9.5}, "Y 4d": {"electrons_per_atom": 1.2, "centre_eV": -3.4, "lower_mark_eV": -5.9, "upper_mark_eV": -1.5}, "Cu 3d": {"electrons_per_atom": 9.2, "centre_eV": -3.91, "lower_mark_eV": -5.7, "upper_mark_eV": -1.6}, "In 5s": {"electrons_per_atom": 0.8, "centre_eV": -4.46, "lower_mark_eV": -6.3, "upper_mark_eV": -3.0}, "In 5p": {"electrons_per_atom": 0.8, "centre_eV": -2.4, "lower_mark_eV": -4.7, "upper_mark_eV": -1.5}, "O 2p": {"electrons_per_atom": 5.1, "centre_eV": -2.24, "lower_mark_eV": -5.2, "upper_mark_eV": -0.7}}, "shares_within_0.3_eV_of_the_valence_band_top_percent": {"O 2p": 71, "Cu 3d": 24, "Y 4d": 1, "the rest": 4}, "shares_within_0.3_eV_of_the_conduction_band_bottom_percent": {"Cu 3d": 66, "O 2p": 19, "Y 4d": 1, "the rest": 15}, "shares_of_the_highest_filled_state_percent": {"O 2p": 72, "Cu 3d": 23, "Y 4d": 1, "the rest": 4}, "shares_of_the_lowest_empty_state_percent": {"Cu 3d": 68, "O 2p": 15, "Y 4d": 1, "the rest": 16}}, "ground_state": {"method": "r²SCAN+U", "program": "our DFT code", "energy_above_hull_meV_per_atom": 58, "magnetic_order": "antiferromagnetic"}, "notes_on_the_results": {"notes": ["The highest energy at which Ba 5p holds most of the states is −10.37 eV, and the next band begins 3.30 eV above that.", "The remaining notes are on the crystal's structure and ground state.", "The electrons with a U may settle in several states, and this is the lowest that a search found in this cell."]}, "run_times": {"this_property": ["Our DFT code, r²SCAN+U single point with density of states, 2 runs (26 atoms, 75 k-points, 500-point k-mesh for the density of states, spin-polarised): 40 to 45 s each on 16 vCPUs (AMD EPYC).", "Of these, the runs added for the analysis of the shells (methods run: r²SCAN+U) used 12 vCPU-minutes.", "Of these, the runs added for the analysis of the band edges (methods run: r²SCAN+U) used 11 vCPU-minutes.", "A calculation may also rest on runs that weren't added for it."]}}